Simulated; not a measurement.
{"formula": "BaSnOTe", "space_group": "Pnma", "property": "lattice thermal conductivity", "of": {"temperature_K": 300}, "method": {"name": "the phonons' Boltzmann equation with three-phonon, four-phonon and isotope scattering, and wave-like tunnelling between branches, on forces from r²SCAN+rVV10", "program": "The DFT code, phono3py 4.13 and FourPhonon 1.3, with our own scripts for the force constants", "known_error": "In our test of r²SCAN near 300 K on 44 crystals that are bonded in three dimensions, it lay typically 13% above single crystals' measured values and 50% above polycrystals', and one in ten was off by a factor of 2."}, "notes": ["The crystal is taken as perfectly ordered, and any mixing of its elements on one kind of site, as in a solid solution, would usually lower the conductivity, and greatly if their masses differ widely.", "The conductivity is a mean over directions, for the perfect lattice as it is at 0 K, whether or not that survives to this temperature.", "The force constants were fitted to the forces in 86 randomly displaced supercells, with Born charges found by perturbation theory with r²SCAN.", "The strongest bonds set the cubic forces' share, which says little of a loosely held atom.", "The carriers' medians are weighted by the heat that each mode carries, and that of the free path needn't be the product of the other two. These medians follow whichever modes still carry the heat, so more scattering can raise them.", "Branches are counted from the lowest at each wavevector.", "The phonons' mesh has 455 wavevectors, and a listed mode's share of the heat is that of all its equivalent wavevectors together. The modes nearest Γ also stand for the longer waves that the mesh misses, so their shares, and those of the lowest frequencies, depend on the mesh.", "Tunnelling between branches is in the conductivity, and is left out of the shares of the heat and of the medians.", "Wavevectors q are in the reciprocal axes of the conventional cell.", "The values leave out spin–orbit coupling.", "The remaining notes are on the crystal's structure and ground state.", "The gap in r²SCAN+rVV10 is typically 20 to 30% too narrow, by our tests."], "caution": "Some of these results are doubtful; see the notes after them.", "values": {"conductivity_W_per_m_K": 1.0, "conductivity_by_axis_W_per_m_K": {"a": 0.75, "b": 1.3, "c": 1.0}, "isotopically_pure_conductivity_W_per_m_K": 1.0, "conductivity_in_100_nm_grains_W_per_m_K": 0.86, "conductivity_by_axis_within_one_100_nm_grain_W_per_m_K": {"a": 0.65, "b": 1.1, "c": 0.85}, "frequency_below_which_heat_is_carried_in_100_nm_grains_cm-1": {"50%": 40, "90%": 101}, "percent_of_heat_by_the_lowest_three_branches_in_100_nm_grains": 50, "lattice_thermal_diffusivity_mm2_per_s": 0.74, "isochoric_heat_capacity_MJ_per_m3_K": 1.38, "heat_carriers": {"median_free_path_nm": 12, "median_speed_km_per_s": 1.7, "median_lifetime_ps": 6.4, "percent_of_heat_capacity_that_carries_half_the_heat": 1.3}, "frequency_below_which_heat_is_carried_cm-1": {"50%": 34, "90%": 93}, "percent_of_heat_by_frequency_cm-1": {"0 to 20": 25, "20 to 40": 33, "40 to 60": 16, "60 to 80": 10, "80 to 100": 7, "100 to 120": 3, "120 to 140": 1, "over 140": 4}, "percent_of_heat_by_branch": {"1": 21, "2": 18, "3": 19, "4": 4, "5": 5, "6": 2, "7 to 48": 30}, "modes_that_carry_the_most_heat": [{"branch": 3, "at": "q = (0, 1/13, 0)", "equivalent_wavevectors": 2, "frequency_cm-1": 19, "speed_km_per_s": 3.3, "lifetime_ps": 35, "percent_of_heat": 3.4}, {"branch": 3, "at": "q = (1/7, 0, 1/5)", "equivalent_wavevectors": 4, "frequency_cm-1": 26, "speed_km_per_s": 3.1, "lifetime_ps": 17, "percent_of_heat": 2.4}, {"branch": 3, "at": "q = (0, 1/13, 1/5)", "equivalent_wavevectors": 4, "frequency_cm-1": 28, "speed_km_per_s": 3.4, "lifetime_ps": 14, "percent_of_heat": 2.3}, {"branch": 3, "at": "q = (1/7, 1/13, 1/5)", "equivalent_wavevectors": 8, "frequency_cm-1": 34, "speed_km_per_s": 3.1, "lifetime_ps": 8.5, "percent_of_heat": 2.2}, {"branch": 1, "at": "q = (0, 0, 1/5)", "equivalent_wavevectors": 2, "frequency_cm-1": 12, "speed_km_per_s": 2.0, "lifetime_ps": 53, "percent_of_heat": 1.9}, {"branch": 1, "at": "q = (0, 1/13, 0)", "equivalent_wavevectors": 2, "frequency_cm-1": 13, "speed_km_per_s": 2.2, "lifetime_ps": 41, "percent_of_heat": 1.8}, {"branch": 3, "at": "q = (0, 0, 1/5)", "equivalent_wavevectors": 2, "frequency_cm-1": 17, "speed_km_per_s": 3.1, "lifetime_ps": 22, "percent_of_heat": 1.7}, {"branch": 2, "at": "q = (1/7, 1/13, 1/5)", "equivalent_wavevectors": 8, "frequency_cm-1": 19, "speed_km_per_s": 1.8, "lifetime_ps": 18, "percent_of_heat": 1.6}], "heat_capacity_weighted_anharmonic_linewidth_percent_of_frequency": 2.7, "cubic_forces_at_classical_thermal_displacements_percent_of_harmonic": 21, "four_phonon_percent_of_heat_carrying_phonons_scattering": 13, "tunnelling_percent_of_conductivity": 15}, "structure": {"cell": {"a": 8.178, "b": 4.512, "c": 12.079}, "sites": [["Ba", "4c", 0.1869, 0.25, 0.0576], ["Sn", "4c", 0.0744, 0.25, 0.7468], ["O", "4c", 0.4713, 0.25, 0.6027], ["Te", "4c", 0.1472, 0.25, 0.3503]], "relaxed_in": "r²SCAN+rVV10", "starting_structure": "a calculated one from the Open Quantum Materials Database"}, "ground_state": {"method": "r²SCAN+rVV10", "program": "dft", "energy_above_hull_meV_per_atom": 44, "magnetic_order": "none"}, "notes_on_the_results": {"notes": ["The conductivity would be 15% higher without four-phonon scattering, and unchanged in the relaxation-time approximation.", "Our own correction for the longest sound waves, which phono3py's mesh samples poorly, gives 10% of the conductivity.", "The grains' walls are taken to scatter every phonon. The conductivity in grains includes 0.15 W/(m K) of tunnelling, which was calculated again with the walls' scattering added to the modes' widths. The values by axis within one grain include tunnelling.", "Tunnelling isn't calculated again for the mean values without four-phonon scattering and with one isotope of each element, but is held at 0.15 W/(m K).", "By the fitted force constants, the lowest optical mode at Γ is 40 cm⁻¹, moving the atoms mostly along a, with 56% of its kinetic energy on Te and 39% on Sn; and the lowest mode of the waves that double the cell, at q = (0, 0, 1/2), is 27 cm⁻¹, moving the atoms mostly along a, with 40% of its kinetic energy on Te, 32% on Sn and 25% on Ba. Under 40 cm⁻¹ the fit can be off by tens of cm⁻¹, and can hide a weak instability. A mode can be low because its atoms are heavy, so these shares needn't show which atom is held most loosely.", "A separate calculation of its harmonic spectrum, by frozen waves, found no imaginary mode at its own wavevectors."]}, "run_times": {"this_property": ["Drawing of randomly displaced supercells: 2 s on 4 vCPUs (AMD EPYC).", "r²SCAN+rVV10 single point, 90 runs: from 14 s (64 atoms, 4 k-points) to 64 s (80 atoms, 2×2×2 k-mesh) on 16 vCPUs, summing to 36 min.", "r²SCAN DFPT permittivity and Born charges with their ground state (16 atoms, 48 k-points, 240-point k-mesh for the density and further k-points of its own for the field's response): 2.5 min on 16 vCPUs (AMD EPYC).", "phono3py and FourPhonon, phonon Boltzmann transport with three-phonon scattering and randomly sampled four-phonon processes, after a fit of force constants to given forces (16 atoms, 455 three-phonon q-points): 4.1 min on 16 vCPUs (AMD EPYC).", "Together these used 11 vCPU-hours."]}}